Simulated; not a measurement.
{"formula": "Li2PtO3", "space_group": "C2/m", "property": "effective masses", "method": {"name": "r²SCAN without spin–orbit coupling or phonons, as the bare bands' conductivity masses, averaged over each edge's carriers at 300 K", "program": "The DFT code and BoltzTraP2 26.3.1"}, "notes": ["A carrier's mass is the harmonic mean over directions.", "The distance to the next band is the least at one k-point, among the states within 0.1 eV of the edge.", "Spin–orbit coupling on its heavy atoms can change the masses markedly.", "Coordinates of k are in the reciprocal axes of the conventional cell.", "The remaining notes are on the crystal's structure and ground state.", "In our tests on compounds of Rh, Ir, Pd, Pt or Au with oxygen or a halogen, the gap in r²SCAN was typically 30 to 50% narrower than HSE06's, which may itself be too wide."], "caution": "Some of these results are doubtful; see the notes after them.", "structure": {"cell": {"a": 5.195, "b": 8.986, "c": 5.071, "beta": 110}, "sites": [["Li", "2a", 0, 0, 0], ["Li", "2d", 0, 0.5, 0.5], ["Li", "4g", 0, 0.3372, 0], ["Pt", "4h", 0, 0.1667, 0.5], ["O", "4i", 0.2319, 0, 0.7357], ["O", "8j", 0.249, 0.1735, 0.2668]], "relaxed_in": "r²SCAN", "starting_structure": "a calculated one from the Open Quantum Materials Database"}, "values": {"electron_mass_mₑ": 1.5, "electron_masses_by_direction_mₑ": {"at 26° from the normal to the ab plane": 1.0, "along b": 1.3, "at 26° from a": 3.5}, "electron_density_of_states_mass_mₑ": 2.3, "effective_density_of_conduction_states_at_300_K_per_cm3": 8.9e+19, "conduction_bottom_at": "near k = (0.14, 1, 0.38)", "distance_to_the_next_conduction_band_eV": 0.26, "hole_mass_mₑ": 4.1, "hole_masses_by_direction_mₑ": {"at 9° from the normal to the bc plane": 2.8, "along b": 4.7, "at 9° from c": 6.3}, "hole_density_of_states_mass_mₑ": 8.3, "effective_density_of_valence_states_at_300_K_per_cm3": 6e+20, "valence_top_at": "zone-boundary point k = (0, 1, 0)", "distance_to_the_next_valence_band_eV": 0.01}, "ground_state": {"method": "r²SCAN", "program": "dft", "energy_above_hull_meV_per_atom": 0, "magnetic_order": "none"}, "notes_on_the_results": {"on_the_method": {"known_error": "We have no test on bands as narrow as its holes', whose masses depend strongly on the functional, and whose real carriers often hop as small polarons."}}, "run_times": {"this_property": ["r²SCAN single point with band energies, 5 runs (12 atoms, 100 k-points): from 4 s (bands at 150 k-points) to 8 s (bands at 320 k-points) on 16 vCPUs (AMD EPYC), summing to 32 s.", "r²SCAN single point with band energies (12 atoms, 100 k-points, bands at 1 k-point): 6 s on 4 vCPUs (AMD EPYC).", "BoltzTraP2, band interpolation and Boltzmann transport (12 atoms, 5 bands, 675 irreducible k-points): 15 s on 4 vCPUs (Intel Xeon).", "Together these used 9.9 vCPU-minutes."]}}